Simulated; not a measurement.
{"formula": "Ca3Au2In", "space_group": "P4/mmm", "property": "orbital make-up of the electronic states", "method": {"name": "r²SCAN, with Löwdin's projections of the states", "program": "our DFT code", "known_error": "In our tests on 61 crystals, our DFT code and VASP agreed within 0.05 eV on a centre and 1 point on a share nine times in ten, but another choice of orbitals often changes a share by 10 to 60% of itself, and typically moves a centre by 0.1 eV, or by 0.3 for an early metal's d and 0.7 for a metal's p."}, "notes": ["Our DFT code projects the states on free atoms' orbitals, made orthogonal by Löwdin's method, and our own script averages over energy, so counts and shares are approximate.", "A shell's centre is the mean energy of the middle 80% of its filled states, over all its element's atoms, and its marks are the means around their 10% and 90% points. Its count includes its share of the bonds, so a formally empty shell has one too.", "Energies are from the Fermi level, and states are counted down to −12 eV, or −17 for In 5s and In 5p. A shell may have gaps between its marks, so its centre is a mean and needn't be a level. Weight in a distant band can pull a mark far out, and the centre too.", "Densities of states are of both spins, and are converged to about 5%, except beside narrow peaks and in dips. Those at the Fermi level are averaged over about 0.1 eV, so beside a steep edge they take in its tail.", "The rest of the states lies in shells that aren't named, such as most elements' outer s, or in no orbital, as between the atoms. Most metals' empty p shells aren't projected on, so their neighbours' counts and shares take in part of that weight.", "The empty d shell of Ca is projected on for the shares, and not for the counts.", "The d shell of Ca is wide enough to take in part of the neighbours' states, so its weight at the Fermi level can be too high.", "These states are calculated without spin–orbit coupling, which would split Au 5d and In 5p."], "values": {"filled_shells": {"Au 5d": {"electrons_per_atom": 9.8, "centre_eV": -4.66, "lower_mark_eV": -5.1, "upper_mark_eV": -4.0}, "In 5s": {"electrons_per_atom": 1.5, "centre_eV": -5.05, "lower_mark_eV": -6.7, "upper_mark_eV": -2.3}, "In 5p": {"electrons_per_atom": 2.8, "centre_eV": -1.4, "lower_mark_eV": -4.6, "upper_mark_eV": -0.2}}, "states_at_the_fermi_level_per_eV_per_atom": 0.53, "mean_states_per_eV_per_atom_in_ranges_from_the_fermi_level": {"−1.5 to 0 eV": 0.46, "−0.3 to 0 eV": 0.65, "0 to 0.3 eV": 0.49, "0 to 1.5 eV": 0.47}, "shares_at_the_fermi_level_percent": {"Ca 3d": 45, "In 5p": 21, "Au 5d": 3, "In 5s": 2, "the rest": 30}, "states_at_the_fermi_level_per_eV_per_atom_of_its_element": {"Ca 3d": 0.48, "Au 5d": 0.046, "In 5s": 0.051, "In 5p": 0.68}}, "structure": {"cell": {"a": 3.602, "c": 11.582}, "sites": [["Ca", "1a", 0, 0, 0], ["Ca", "2g", 0, 0, 0.3132], ["Au", "2h", 0.5, 0.5, 0.1594], ["In", "1d", 0.5, 0.5, 0.5]], "relaxed_in": "r²SCAN", "starting_structure": "a calculated one from the Alexandria database"}, "ground_state": {"method": "r²SCAN", "program": "our DFT code", "energy_above_hull_meV_per_atom": 32, "magnetic_order": "none"}, "notes_on_the_results": {"notes": ["Within 1.5 eV of the Fermi level the density of states, per eV and atom and averaged over about 0.1 eV, is highest (0.68) at −0.15 eV. Within 1.5 eV of the Fermi level it is lowest (0.24) at the lower end of that range."]}, "run_times": {"this_property": ["Our DFT code, r²SCAN single point with density of states, 2 runs (6 atoms, 300 k-points, 1,944-point k-mesh for the density of states): 35 s each on 4 vCPUs (AMD EPYC).", "Of these, the runs added for the analysis of the shells (methods run: r²SCAN) used 2.3 vCPU-minutes.", "Of these, the runs added for the analysis of the Fermi level (methods run: r²SCAN) used 2.3 vCPU-minutes.", "A calculation may also rest on runs that weren't added for it."]}}